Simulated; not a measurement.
{"material": "CuAu(101) on AlPO₄(10−12) (berlinite structure)", "family": "metal films on oxides and halides", "design": {"metal": "CuAu(101)", "substrate": "AlPO4(10-12)"}, "interface": "CuAu(101) on AlPO₄(10−12) (berlinite structure)", "metal_structure": "L1₀", "model": "A clean film on a clean face, at 0 K. It is strained to a common cell with at least six of its atoms to a layer, and never to a smaller one or a multiple of that, even where the two lattices match, so it usually meets the face at many different sites. The work of adhesion is the work to part them, or twice the metal's surface energy if that is less. The contact angle follows from it by the Young–Dupré equation.", "method": "r²SCAN+rVV10 with PAW, in the DFT code. The learned potential PET-MAD searched for the face's reconstruction and the film's placing, and DFT relaxed the lowest that it found, with the ceramic's lower half held and the film's outer layers rigid. There is no dipole correction. The search had left different reconstructions on the slab's top and its underside, and the film was laid on each. The first is the top's, and the second is the underside's, copied to the top. The work is counted from the more stable interface, which is the second, to the lower of the two bare slabs and of the two free films. The structures, the distances and the work before the sides relax are that interface's. The ceramic's surface energy is that of a slab with the lower of those two reconstructions on both sides, by r²SCAN+rVV10, with its own PAW datasets and a smooth cutoff centred on 540 eV. Each material's crystal, the ceramic's surface energy and the metal's were calculated once beforehand, and aren't among this design's timed runs. The crystals are from the DFT code, and a surface energy whose method isn't given above is from the DFT code.", "check_against_measurements": {"summary": "The work of adhesion was compared with published wetting, mostly read at second hand (Harding 1970, Ogino 1973, Li 1992, Gladkikh 2015, and others). Nearly all is of liquid drops, whose works were divided by 0.78, the median ratio of the liquids' measured tensions to the calculated surface energies. On 46 pairs, changes were 0.73 J/m² off, against 0.84 for predicting none, but changes of substrate alone were no better than predicting none, and Fe, Co and Ni on silica came out about 1 J/m² too low. So the least change is supported only for a change of metal. A single contact angle, fitted to all pairs, does better, at 0.60. Pairs that reacted in the laboratory were left out, though some are allowed here, such as Ti on MgO. The angle was not scored, and the height and the barrier are unchecked. Three pairs that were found later, on Y₂O₃ and BaTiO₃, were missed by 0.4 to 0.6 J/m², and leave those figures nearly as they are. Only 16 of the listed crystals were compared, so the rest are unchecked, as are films of Sb, Bi and compounds.", "properties": {"work of adhesion": {"bar": "missed, with an error in a change of 0.73 J/m² where at most 0.45 was allowed, and 73% of signs right where 80% were needed", "least_change_taken_as_resolved": "0.8 J/m²"}}, "failed": {"a work of adhesion's change between two substrates": "an error in a change of 0.68 J/m², against a bar of 0.45 and 0.60 for predicting no change"}}, "warnings": ["The film is perfectly ordered, and none of its elements is let gather at a face. Its contact angle is only formal."], "caution": "Some of these results are doubtful; see the notes after them.", "work_of_adhesion_J_per_m2": 0.56, "work_to_part_J_per_m2": 0.56, "work_to_part_before_sides_relax_J_per_m2": 1.22, "work_to_part_by_PET_MAD_J_per_m2": 0.32, "given_back_as_sides_relax_J_per_m2": {"film": 0.05, "ceramic": 0.61}, "contact_angle_degrees": 127, "metal_surface_energy_J_per_m2": 1.41, "ceramic_surface_energy_mean_of_both_faces_J_per_m2": 1.08, "first_layer_above_highest_ceramic_atom_angstrom": 1.94, "first_layer_to_nearest_ceramic_atom": {"Au–O": {"least_angstrom": 2.74, "mean_angstrom": 3.04, "film_atoms": 10, "film_atoms_near_the_least": 6, "near_means_within_angstrom": 0.35}, "Au–Al": {"least_angstrom": 2.54, "mean_angstrom": 3.6, "film_atoms": 10, "film_atoms_near_the_least": 2, "near_means_within_angstrom": 0.35}, "Au–P": {"least_angstrom": 3.56, "mean_angstrom": 3.82, "film_atoms": 10, "film_atoms_near_the_least": 6, "near_means_within_angstrom": 0.35}, "Cu–O": {"least_angstrom": 1.95, "mean_angstrom": 2.81, "film_atoms": 10, "film_atoms_near_the_least": 2, "near_means_within_angstrom": 0.35}, "Cu–Al": {"least_angstrom": 3.01, "mean_angstrom": 3.76, "film_atoms": 10, "film_atoms_near_the_least": 2, "near_means_within_angstrom": 0.35}, "Cu–P": {"least_angstrom": 3.18, "mean_angstrom": 3.8, "film_atoms": 10, "film_atoms_near_the_least": 3, "near_means_within_angstrom": 0.35}}, "in_the_top_angstrom_of_a_cell_of_the_bare_face": "5 O, for the reconstruction under the film", "area_angstrom2": 135.0, "film_principal_strains": [0.0427, 0.003], "angle_as_laid_between_film_shortest_in_plane_bond_and_face_shortest_repeat_degrees": 14.4, "k_mesh": [3, 2, 1], "electron_barrier_with_HSE06_edges_eV": 3.51, "ceramic_HSE06_gap_on_its_mesh_eV": 7.84, "barrier_range_over_the_middle_atoms_eV": 0.56, "barrier_definition": "The bulk's HSE06 conduction edge, lined up on the electrostatic potential at the slab's middle atoms, less the slab's r²SCAN+rVV10 Fermi level. The range is the span of those atoms' line-ups. That span is between single sites of a thin, relaxed slab, and isn't the mean's error. In 173 test designs the innermost atoms alone moved the mean by at most about 0.25 eV.", "crystals": ["AlPO₄ is indexed in P3221, with a = 4.892 Å, c = 10.889 Å, as DFT relaxed it. It started from the Crystallography Open Database's entry 9006404, which PET-MAD relaxed first.", "CuAu is indexed in P4/mmm, with a = 2.845 Å, c = 3.533 Å, as DFT relaxed it. It started from the Crystallography Open Database's entry 9004223, which PET-MAD relaxed first."], "structure_relaxed_by_PET_MAD": {"cell_angstrom": [[3.269, -9.221, 0.0], [14.638, 0.0, 0.0], [0.0, 0.0, 28.554]], "elements": ["O", "O", "O", "O", "Al", "Al", "P", "P", "O", "O", "O", "O", "O", "O", "O", "O", "Al", "Al", "P", "P", "O", "O", "O", "O", "O", "O", "O", "O", "P", "P", "Al", "Al", "O", "O", "O", "O", "O", "O", "O", "O", "Al", "Al", "P", "P", "O", "O", "O", "O", "O", "O", "O", "O", "Al", "Al", "P", "P", "O", "O", "O", "O", "O", "O", "O", "O", "P", "P", "Al", "Al", "O", "O", "O", "O", "O", "O", "O", "O", "Al", "Al", "P", "P", "O", "O", "O", "O", "O", "O", "O", "O", "Al", "Al", "P", "P", "O", "O", "O", "O", "O", "O", "O", "O", "P", "P", "Al", "Al", "O", "O", "O", "O", "Cu", "Cu", "Cu", "Cu", "Cu", "Cu", "Cu", "Cu", "Cu", "Cu", "Au", "Au", "Au", "Au", "Au", "Au", "Au", "Au", "Au", "Au", "Cu", "Cu", "Cu", "Cu", "Cu", "Cu", "Cu", "Cu", "Cu", "Cu", "Au", "Au", "Au", "Au", "Au", "Au", "Au", "Au", "Au", "Au", "Cu", "Cu", "Cu", "Cu", "Cu", "Cu", "Cu", "Cu", "Cu", "Cu", "Au", "Au", "Au", "Au", "Au", "Au", "Au", "Au", "Au", "Au", "Cu", "Cu", "Cu", "Cu", "Cu", "Cu", "Cu", "Cu", "Cu", "Cu", "Au", "Au", "Au", "Au", "Au", "Au", "Au", "Au", "Au", "Au"], "positions_angstrom": [[14.556, -4.508, 5.5], [16.19, -9.118, 5.5], [7.607, -4.986, 5.698], [5.972, -0.375, 5.698], [6.12, -4.339, 6.578], [7.754, -8.949, 6.578], [13.408, -4.277, 6.524], [15.042, -8.887, 6.524], [9.631, -3.502, 6.206], [11.266, -8.113, 6.206], [4.038, -7.967, 6.301], [2.404, -3.357, 6.301], [12.474, -5.483, 6.6], [10.839, -0.872, 6.6], [5.075, -5.73, 6.672], [3.44, -1.119, 6.672], [17.453, -9.068, 6.848], [15.818, -4.457, 6.848], [8.536, -4.394, 6.794], [10.171, -9.005, 6.794], [12.492, -3.057, 6.367], [14.127, -7.667, 6.367], [6.528, -7.723, 6.532], [4.894, -3.112, 6.532], [14.327, -4.064, 7.758], [15.962, -8.674, 7.758], [7.432, -3.61, 7.563], [9.066, -8.22, 7.563], [5.172, -7.215, 7.008], [3.538, -2.605, 7.008], [10.898, -2.571, 6.966], [12.533, -7.181, 6.966], [9.191, -5.428, 7.722], [7.557, -0.817, 7.722], [16.612, -5.625, 7.93], [14.977, -1.015, 7.93], [4.978, -7.388, 8.524], [3.343, -2.778, 8.524], [10.481, -2.66, 8.684], [12.116, -7.27, 8.684], [9.054, -5.771, 9.461], [7.42, -1.161, 9.461], [14.74, -1.158, 9.464], [16.375, -5.768, 9.464], [12.875, -5.079, 9.555], [11.241, -0.469, 9.555], [5.719, -4.921, 9.564], [4.084, -0.31, 9.564], [13.861, -2.377, 9.752], [15.496, -6.988, 9.752], [8.105, -7.186, 9.836], [6.471, -2.576, 9.836], [4.72, -6.314, 9.888], [3.085, -1.703, 9.888], [10.406, -1.707, 9.888], [12.04, -6.318, 9.888], [15.644, -4.514, 9.94], [17.279, -9.124, 9.94], [8.141, -4.416, 10.115], [9.772, -9.032, 10.127], [3.079, -5.874, 10.169], [1.444, -1.264, 10.172], [10.626, -5.845, 10.137], [8.99, -1.239, 10.146], [6.696, -4.0, 10.318], [8.327, -8.611, 10.32], [14.021, -4.009, 10.293], [15.655, -8.62, 10.282], [10.905, -2.506, 11.105], [12.532, -7.098, 11.123], [5.214, -7.028, 11.402], [3.6, -2.452, 11.387], [6.391, -4.069, 11.854], [7.995, -8.676, 11.847], [13.745, -3.97, 12.042], [15.352, -8.6, 12.026], [10.627, -2.761, 12.8], [12.269, -7.35, 12.825], [4.909, -7.168, 12.892], [3.331, -2.539, 12.888], [14.473, -1.92, 13.306], [16.029, -6.417, 13.076], [8.928, -6.117, 12.041], [7.293, -1.49, 12.078], [4.126, -8.451, 13.139], [2.52, -3.791, 13.206], [9.644, -4.145, 13.409], [11.305, -8.746, 13.437], [6.321, -2.707, 12.947], [7.889, -7.293, 12.908], [13.631, -3.216, 13.372], [15.295, -7.76, 13.305], [4.145, -5.976, 13.469], [2.597, -1.311, 13.42], [11.22, -6.025, 13.316], [9.632, -1.386, 13.255], [6.297, -7.202, 13.588], [4.719, -2.585, 13.581], [12.155, -2.783, 13.586], [13.804, -7.422, 13.608], [9.737, -5.669, 13.276], [8.15, -1.04, 13.278], [2.526, -5.395, 13.918], [0.987, -0.789, 13.95], [14.05, -4.097, 14.534], [15.882, -8.513, 14.483], [7.42, -1.985, 14.327], [8.934, -6.585, 14.292], [18.981, -11.6, 16.484], [16.169, -7.924, 16.342], [31.308, -13.474, 16.376], [21.116, -9.822, 16.474], [21.744, -15.339, 16.457], [26.127, -11.52, 16.378], [23.482, -7.783, 16.471], [23.918, -13.511, 16.589], [28.463, -9.772, 16.521], [29.013, -15.256, 16.553], [21.458, -12.52, 16.452], [18.693, -8.964, 16.325], [19.349, -14.428, 16.288], [23.589, -10.52, 16.549], [20.909, -6.976, 16.492], [28.687, -12.444, 16.495], [25.948, -8.73, 16.521], [26.428, -14.221, 16.566], [30.984, -10.679, 16.518], [28.229, -6.957, 16.496], [20.036, -13.185, 18.614], [17.304, -9.459, 18.626], [32.484, -14.955, 18.577], [22.318, -11.343, 18.66], [19.529, -7.662, 18.609], [27.406, -13.141, 18.681], [24.613, -9.44, 18.671], [25.082, -15.013, 18.66], [29.656, -11.296, 18.661], [26.904, -7.598, 18.665], [19.802, -10.392, 18.71], [17.029, -6.765, 18.61], [17.561, -12.252, 18.626], [22.081, -8.553, 18.634], [22.541, -14.1, 18.706], [27.112, -10.398, 18.652], [24.359, -6.678, 18.692], [24.86, -12.211, 18.654], [29.422, -8.535, 18.639], [29.961, -14.042, 18.636], [18.441, -11.026, 20.838], [15.669, -7.337, 20.838], [30.805, -12.87, 20.838], [20.714, -9.181, 20.838], [21.212, -14.714, 20.838], [25.76, -11.026, 20.838], [22.988, -7.337, 20.838], [23.486, -12.87, 20.838], [28.034, -9.181, 20.838], [28.531, -14.714, 20.838], [20.963, -11.948, 20.838], [18.192, -8.259, 20.838], [18.69, -13.792, 20.838], [23.237, -10.103, 20.838], [23.735, -15.636, 20.838], [28.282, -11.948, 20.838], [25.511, -8.259, 20.838], [26.009, -13.792, 20.838], [30.556, -10.103, 20.838], [31.054, -15.636, 20.838], [19.531, -12.477, 23.054], [16.759, -8.788, 23.054], [31.896, -14.321, 23.054], [21.805, -10.632, 23.054], [19.033, -6.944, 23.054], [26.85, -12.477, 23.054], [24.078, -8.788, 23.054], [24.576, -14.321, 23.054], [29.124, -10.632, 23.054], [26.352, -6.944, 23.054], [19.282, -9.71, 23.054], [19.78, -15.243, 23.054], [17.008, -11.555, 23.054], [21.556, -7.866, 23.054], [22.054, -13.399, 23.054], [26.601, -9.71, 23.054], [27.099, -15.243, 23.054], [24.328, -11.555, 23.054], [28.875, -7.866, 23.054], [29.373, -13.399, 23.054]]}, "structure_relaxed_by_DFT": {"cell_angstrom": [[3.269, -9.221, 0.0], [14.638, 0.0, 0.0], [0.0, 0.0, 28.554]], "elements": ["O", "O", "O", "O", "Al", "Al", "P", "P", "O", "O", "O", "O", "O", "O", "O", "O", "Al", "Al", "P", "P", "O", "O", "O", "O", "O", "O", "O", "O", "P", "P", "Al", "Al", "O", "O", "O", "O", "O", "O", "O", "O", "Al", "Al", "P", "P", "O", "O", "O", "O", "O", "O", "O", "O", "Al", "Al", "P", "P", "O", "O", "O", "O", "O", "O", "O", "O", "P", "P", "Al", "Al", "O", "O", "O", "O", "O", "O", "O", "O", "Al", "Al", "P", "P", "O", "O", "O", "O", "O", "O", "O", "O", "Al", "Al", "P", "P", "O", "O", "O", "O", "O", "O", "O", "O", "P", "P", "Al", "Al", "O", "O", "O", "O", "Cu", "Cu", "Cu", "Cu", "Cu", "Cu", "Cu", "Cu", "Cu", "Cu", "Au", "Au", "Au", "Au", "Au", "Au", "Au", "Au", "Au", "Au", "Cu", "Cu", "Cu", "Cu", "Cu", "Cu", "Cu", "Cu", "Cu", "Cu", "Au", "Au", "Au", "Au", "Au", "Au", "Au", "Au", "Au", "Au", "Cu", "Cu", "Cu", "Cu", "Cu", "Cu", "Cu", "Cu", "Cu", "Cu", "Au", "Au", "Au", "Au", "Au", "Au", "Au", "Au", "Au", "Au", "Cu", "Cu", "Cu", "Cu", "Cu", "Cu", "Cu", "Cu", "Cu", "Cu", "Au", "Au", "Au", "Au", "Au", "Au", "Au", "Au", "Au", "Au"], "positions_angstrom": [[14.556, -4.508, 5.5], [16.19, -9.118, 5.5], [7.607, -4.986, 5.698], [5.972, -0.375, 5.698], [6.12, -4.339, 6.578], [7.754, -8.949, 6.578], [13.408, -4.277, 6.524], [15.042, -8.887, 6.524], [9.631, -3.502, 6.206], [11.266, -8.113, 6.206], [4.038, -7.967, 6.301], [2.404, -3.357, 6.301], [12.474, -5.483, 6.6], [10.839, -0.872, 6.6], [5.075, -5.73, 6.672], [3.44, -1.119, 6.672], [17.453, -9.068, 6.848], [15.818, -4.457, 6.848], [8.536, -4.394, 6.794], [10.171, -9.005, 6.794], [12.492, -3.057, 6.367], [14.127, -7.667, 6.367], [6.528, -7.723, 6.532], [4.894, -3.112, 6.532], [14.327, -4.064, 7.758], [15.962, -8.674, 7.758], [7.432, -3.61, 7.563], [9.066, -8.22, 7.563], [5.172, -7.215, 7.008], [3.538, -2.605, 7.008], [10.898, -2.571, 6.966], [12.533, -7.181, 6.966], [9.191, -5.428, 7.722], [7.557, -0.817, 7.722], [16.612, -5.625, 7.93], [14.977, -1.015, 7.93], [4.978, -7.388, 8.524], [3.343, -2.778, 8.524], [10.481, -2.66, 8.684], [12.116, -7.27, 8.684], [9.054, -5.771, 9.461], [7.42, -1.161, 9.461], [14.74, -1.158, 9.464], [16.375, -5.768, 9.464], [12.875, -5.079, 9.555], [11.241, -0.469, 9.555], [5.719, -4.921, 9.564], [4.084, -0.31, 9.564], [13.861, -2.377, 9.752], [15.496, -6.988, 9.752], [8.105, -7.186, 9.836], [6.471, -2.576, 9.836], [4.72, -6.314, 9.888], [3.085, -1.703, 9.888], [10.406, -1.707, 9.888], [12.04, -6.318, 9.888], [15.644, -4.514, 9.94], [17.279, -9.124, 9.94], [8.143, -4.408, 10.084], [9.773, -9.026, 10.103], [3.08, -5.872, 10.158], [1.445, -1.261, 10.162], [10.628, -5.839, 10.121], [8.991, -1.233, 10.131], [6.7, -4.001, 10.321], [8.329, -8.61, 10.326], [14.02, -4.009, 10.306], [15.653, -8.62, 10.296], [10.905, -2.507, 11.095], [12.527, -7.104, 11.112], [5.222, -7.023, 11.385], [3.597, -2.471, 11.362], [6.413, -4.074, 11.851], [8.017, -8.669, 11.85], [13.743, -3.981, 12.034], [15.34, -8.621, 12.018], [10.634, -2.725, 12.805], [12.259, -7.335, 12.827], [4.915, -7.191, 12.877], [3.335, -2.567, 12.869], [14.503, -1.93, 13.264], [16.041, -6.437, 13.029], [8.911, -6.093, 12.007], [7.28, -1.478, 12.05], [4.153, -8.489, 13.08], [2.545, -3.83, 13.171], [9.643, -4.112, 13.35], [11.286, -8.732, 13.397], [6.343, -2.711, 12.952], [7.911, -7.282, 12.92], [13.641, -3.206, 13.359], [15.291, -7.761, 13.291], [4.137, -6.019, 13.468], [2.598, -1.346, 13.403], [11.22, -5.988, 13.25], [9.633, -1.343, 13.2], [6.306, -7.209, 13.565], [4.73, -2.596, 13.545], [12.174, -2.746, 13.551], [13.804, -7.403, 13.577], [9.737, -5.634, 13.23], [8.146, -1.026, 13.245], [2.517, -5.419, 13.922], [0.998, -0.795, 13.957], [14.05, -4.092, 14.51], [15.863, -8.524, 14.462], [7.45, -1.989, 14.29], [8.962, -6.538, 14.262], [19.059, -11.708, 16.456], [16.245, -7.993, 16.317], [31.365, -13.557, 16.354], [21.226, -9.902, 16.455], [21.83, -15.484, 16.453], [26.264, -11.584, 16.376], [23.549, -7.959, 16.497], [23.986, -13.652, 16.547], [28.524, -9.888, 16.472], [29.076, -15.344, 16.512], [21.545, -12.59, 16.44], [18.764, -9.069, 16.309], [19.45, -14.482, 16.285], [23.696, -10.638, 16.552], [21.004, -7.102, 16.48], [28.76, -12.544, 16.476], [26.028, -8.806, 16.51], [26.502, -14.299, 16.553], [31.042, -10.747, 16.514], [28.288, -7.028, 16.49], [20.069, -13.214, 18.601], [17.356, -9.49, 18.608], [32.543, -14.978, 18.538], [22.357, -11.403, 18.641], [19.543, -7.71, 18.571], [27.466, -13.204, 18.667], [24.662, -9.49, 18.655], [25.119, -15.066, 18.632], [29.697, -11.354, 18.64], [26.95, -7.655, 18.651], [19.841, -10.434, 18.66], [17.055, -6.799, 18.584], [17.595, -12.287, 18.586], [22.108, -8.596, 18.619], [22.575, -14.136, 18.657], [27.154, -10.434, 18.618], [24.393, -6.714, 18.64], [24.907, -12.272, 18.593], [29.467, -8.587, 18.578], [30.007, -14.098, 18.587], [18.403, -10.974, 20.775], [15.632, -7.286, 20.775], [30.768, -12.818, 20.775], [20.677, -9.13, 20.775], [21.175, -14.663, 20.775], [25.722, -10.974, 20.775], [22.951, -7.286, 20.775], [23.448, -12.818, 20.775], [27.996, -9.13, 20.775], [28.494, -14.663, 20.775], [20.926, -11.896, 20.775], [18.154, -8.208, 20.775], [18.652, -13.74, 20.775], [23.2, -10.052, 20.775], [23.697, -15.585, 20.775], [28.245, -11.896, 20.775], [25.473, -8.208, 20.775], [25.971, -13.74, 20.775], [30.519, -10.052, 20.775], [31.017, -15.585, 20.775], [19.494, -12.425, 22.991], [16.722, -8.737, 22.991], [31.858, -14.27, 22.991], [21.767, -10.581, 22.991], [18.996, -6.893, 22.991], [26.813, -12.425, 22.991], [24.041, -8.737, 22.991], [24.539, -14.27, 22.991], [29.086, -10.581, 22.991], [26.315, -6.893, 22.991], [19.245, -9.659, 22.991], [19.742, -15.192, 22.991], [16.971, -11.503, 22.991], [21.518, -7.815, 22.991], [22.016, -13.347, 22.991], [26.564, -9.659, 22.991], [27.062, -15.192, 22.991], [24.29, -11.503, 22.991], [28.838, -7.815, 22.991], [29.335, -13.347, 22.991]]}, "notes_on_the_results": {"warnings": ["The ceramic's top, from which the height is taken, is at its highest O, and 0.21 Å above the bare face's. Of the atoms in its outer 1 Å, 4 of 12 O have risen by 0.29 to 0.41 Å, 2 of 2 Al have risen by 0.69 to 0.72 Å and 1 of 1 P has risen by 0.37 Å. The rest have kept their heights within 0.1 Å.", "Relaxed from where they part, the two sides would give 0.66 J/m². The work to part is less, since a side lies lower when it's relaxed as it was first made.", "The face's reconstructions come from short searches, so the film or the bare face may prefer yet another."]}, "run_times": ["search of a film's placings with PET-MAD (188 atoms): 366 s on 16 vCPUs (AMD EPYC).", "r²SCAN+rVV10 relaxation of a slab, 6 runs (80 to 188 atoms): 89 to 1,701 s each on 16 vCPUs (AMD EPYC, Intel Xeon).", "r²SCAN+rVV10 single point of a bare slab, 2 runs (108 atoms): 86 to 185 s each on 16 vCPUs (Intel Xeon).", "r²SCAN+rVV10 single point of a bare film in the DFT code, 2 runs (80 atoms): 58 to 164 s each on 16 vCPUs (AMD EPYC, Intel Xeon).", "r²SCAN+rVV10 single point of a joined cell, 2 runs (188 atoms): 75 to 101 s each on 32 vCPUs (AMD EPYC).", "r²SCAN+rVV10 single point of a crystal (18 atoms): 4 s on 16 vCPUs (AMD EPYC).", "HSE06 single point of a crystal (18 atoms): 16 s on 16 vCPUs (Intel Xeon).", "search of a film's placings with PET-MAD (188 atoms): 456 s on 16 vCPUs (AMD EPYC).", "r²SCAN+rVV10 relaxation of a joined cell (188 atoms): 716 s on 32 vCPUs (Intel Xeon).", "r²SCAN+rVV10 relaxation of a bare slab, 3 runs (108 atoms): 73 to 2,168 s each on 16 vCPUs (AMD EPYC, Intel Xeon).", "r²SCAN+rVV10 relaxation of a bare film in the DFT code, 2 runs (80 atoms): 160 to 1,327 s each on 16 vCPUs (AMD EPYC, Intel Xeon)."]}